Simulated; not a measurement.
{"formula": "FeSe2", "space_group": "Pnnm", "property": "point defect", "of": {"defect": "S on Se's site"}, "method": {"name": "r²SCAN supercell at one k-point, searched from several starting structures in PBEsol, corrected for its size, and set against HSE06's band edges", "program": "VASP 6.6.1, with our DFT code for the band edges and the permittivity, and pydefect 0.10.1 for the correction"}, "notes": ["Charges from +2 to −2 were calculated, in a supercell of 48 atoms whose images lie 9.6 Å apart. There, at one mean-value k-point, away from Γ, VASP relaxed 15 defect structures with PBEsol, and then, with r²SCAN, the best at each charge that the defect held. A relaxation stops, often at its first step in the second functional, once it is predicted to gain under 4 meV more in the first or 8 meV in the second, and that gain is counted. One that runs out of steps may have up to 50 meV left. The size correction (after Kumagai and Oba) uses a static permittivity of 18 to 27 by axis."], "caution": "Some of these results are doubtful; see the notes after them.", "values": {"host_band_gap_eV": 1.59, "stable_charges": [1, 0], "transition_levels": [{"charges": "+1/0", "above_valence_band_eV": 0.33, "below_conduction_band_eV": 1.26}], "formation_energy_with_fermi_level_at_valence_band_top_eV": {"+1": -0.15, "0": 0.18}, "formation_energy_with_fermi_level_in_mid_gap_eV": 0.18, "growth_for_these_energies": {"favours_the_defect": "most", "chemical_potentials_from_elements_at_0_K_eV": {"S": -0.29, "Se": 0.0}, "in_equilibrium_with": ["the phases into which the crystal would decompose, in its place", "elemental Se", "solid Fe₄Se₅ from our own calculations", "solid FeS₂ from the Materials Project"]}, "unpaired_electrons": {"+1": 1, "0": 0}, "capture_of_a_carrier": {"charge_before": 1, "captures": "electron", "zero_phonon_line_eV": 1.26, "relaxation_energy_eV": 0.17, "mean_phonon_energy_meV": 33, "huang_rhys_factor": 5.2, "classical_barrier_to_nonradiative_capture_eV": 1.76, "emission_peak_if_radiative_eV": 1.09, "emission_width_at_300_K_eV": 0.23}}, "structure": {"cell": {"a": 4.783, "b": 5.759, "c": 3.583}, "sites": [["Fe", "2a", 0, 0, 0], ["Se", "4g", 0.2133, 0.3697, 0]], "relaxed_in": "r²SCAN", "starting_structure": "a measured one from the Crystallography Open Database"}, "ground_state": {"method": "r²SCAN", "program": "our DFT code", "energy_above_hull_meV_per_atom": 21, "magnetic_order": "none"}, "notes_on_the_results": {"notes": ["Aligned by the mean electrostatic potential, HSE06's valence-band top lies 0.50 eV below r²SCAN's, and its conduction-band bottom 0.34 eV above r²SCAN's, whose gap is 0.76 eV with the supercell's settings. Unless it is said below, a deep level stays put while those edges move, so its depth changes by that edge's shift.", "At a charge of 0, it has 3 Fe at 2.30 Å and 1 Se at 2.52 Å, where Se had 3 Fe at 2.37 Å and 1 Se at 2.53 Å. At a charge of +1, with one unpaired electron and 76% of the atoms' spin on two Fe, it has 3 Fe at 2.24 to 2.30 Å and 1 Se at 2.49 Å, where Se had 3 Fe at 2.37 Å and 1 Se at 2.53 Å.", "These energies put the crystal 21 meV per atom above its competing phases of other formulas, which is within the functional's error, so it is taken as level with them, which narrows the chemical potentials' range or fixes them.", "At a charge of +1 the defect can capture an electron from the conduction-band bottom, which frees 1.26 eV. The atoms then move, by 1.2 amu^½ Å in mass-weighted distance, and give 0.17 eV to phonons, so the emission peaks at 1.09 eV. By the forces that set off that motion, the phonons' mean energy is 33 meV, and so the Huang–Rhys factor is 5.2. That makes the band 0.17 eV wide at half its height in the cold, and 0.23 eV at 300 K. The two states' parabolas cross 1.8 eV up, which is the classical barrier to capture without light. Any error in HSE06's gap passes into these energies. Stiff modes rule the phonons' mean energy, so the Huang–Rhys factor is a lower bound. In our tests in GaN, this method's emission peaks were 0.15 to 0.9 eV too low.", "With the Fermi level at the valence-band top, the formation energy is 0.85 eV at a charge of +2. By these runs that charge is never stable, and in a larger cell the defect may not keep it.", "With the Fermi level less than 0.15 eV above the valence-band top its energy is below zero, so it would form until it had pushed the Fermi level back.", "The level (+1/0) lies inside r²SCAN's own valence band, and would leave the gap if it moved with that edge to HSE06's. By this method, the hole at a charge of +1 is centred on the host's Fe, and no opposite charge draws it to this S. So the perfect crystal may hold such a hole about as well, which wasn't tested in the same way, and the level (+1/0) may not be the defect's own. An electron that might trap itself beside it wasn't sought. Only the nearest neighbours are listed, so longer bonds may be left out. HSE06 may make the gap of a non-magnetic compound of Fe far too wide, as it does pyrite's by over 1 eV, so levels may lie nearer one edge or both than is given. The edges' error also passes into the formation energies of charged states, and of those with a shallow or localised carrier.", "The remaining notes are on the crystal's structure and ground state.", "At its size, the gap in r²SCAN is typically 20 to 40% too narrow, by our tests, and can be under half the real one."], "on_the_method": {"known_error": "This sort of defect wasn't checked systematically, but donors' levels deeper than 0.1 eV were 0.4 eV from measured ones on average, and anion vacancies' 0.6 eV; formation energies were 0.5 eV off for Schottky and Frenkel pairs, nearly all in halides, and a like calculation of neutral oxygen vacancies was 0.8 eV off."}}, "run_times": {"this_property": ["Our DFT code, r²SCAN single point (6 atoms, 90 k-points): 5 s on 4 vCPUs (AMD EPYC).", "Our DFT code, HSE06 single point with band energies (6 atoms, 192 k-points, bands at 8 k-points): 1.9 min on 16 vCPUs (AMD EPYC).", "Our DFT code, r²SCAN single point with band energies (6 atoms, 250 k-points, bands at 4 k-points): 8 s on 4 vCPUs (AMD EPYC).", "Our DFT code, r²SCAN DFPT Γ-point phonons, permittivity and Born charges with their ground state (6 atoms, 240 k-points, further k-points of its own for the field's response): 24 s on 16 vCPUs (AMD EPYC).", "pydefect, finite-size charge corrections, 15 runs: 2 to 3 s each on 4 vCPUs (AMD EPYC), summing to 31 s.", "Its runs, timed or not, include those on the perfect crystal, and any on an element, but not those behind its hull of competing phases."]}}